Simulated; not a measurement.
{"formula": "Ti2V3Cr", "space_group": "R-3m", "property": "Bader charges", "method": {"name": "r²SCAN, with Bader's analysis of the density", "program": "our DFT code", "known_error": "In our tests on over 100 crystals, our DFT code's and VASP's mean charges of an element differed by 0.01 e in the median, and by about 0.3 e at most, in perchlorates, where our DFT code's match a calculation with all the electrons."}, "notes": ["A Bader charge is not an oxidation state: in a salt it's usually smaller, and in an alloy it also counts how the atoms share the space.", "Our own script averages the atoms' charges, and gives any maximum of the density on a bond between two like atoms of a non-metal or metalloid to those atoms.", "Electrons between the atoms, as in an electride, count as an atom's unless the density has a maximum there.", "The remaining notes are on the crystal's structure and ground state.", "r²SCAN puts the magnetic metals Cr, Fe and Co too low in energy beside many of their compounds, so one that has been made can seem unstable, most of all where that element is among its competing phases.", "r²SCAN can give a metal moments that are too large, or that the real one lacks, and can choose the wrong order."], "caution": "The crystal's structure or ground state is in some doubt; see the notes after the results.", "values": {"mean_charges_e": {"Ti": 1.11, "V": -0.35, "Cr": -1.16}, "mean_basin_volumes_Å3": {"Ti": 11.9, "V": 15.6, "Cr": 17.8}}, "structure": {"cell": {"a": 5.068, "c": 11.903}, "sites": [["Ti", "6c", 0, 0, 0.3742], ["V", "9d", 0.5, 0, 0.5], ["Cr", "3a", 0, 0, 0]], "relaxed_in": "r²SCAN", "starting_structure": "a guess, made by putting other elements into a known structure and scaling its cell"}, "ground_state": {"method": "r²SCAN", "program": "our DFT code", "energy_above_hull_meV_per_atom": 83, "magnetic_order": "ferrimagnetic", "kind_of_order_is_decided_in_this_method": false}, "notes_on_the_results": {"notes": ["The remaining notes are on the crystal's structure and ground state.", "The magnetic order is undecided, since the lowest states are too close to rank with confidence."]}, "run_times": {"this_property": ["Our DFT code, r²SCAN single point with Bader charges (6 atoms, 10×10×10 k-mesh, spin-polarised): 60 s on 4 vCPUs (AMD EPYC)."]}}